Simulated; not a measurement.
{"series": "Core levels of the products of the adsorption of compounds of Mo on bare W(110)", "what_changes": "the ligands", "about": "These values are gathered from the members' own records, and the series may have further members that aren't given here. A pair of members is compared in the methods that have both. The methods disagree on it if two put it in opposite orders, each by more than any stated margin, and it's otherwise too close to tell if one is within that margin. Signs are counted likewise. A percentage is null where the mean size is within the margin. Agreement between methods doesn't show that they're right.", "quantities": [{"quantity": "Mo 3d5/2 binding energy from the Fermi level, in eV", "methods_and_checks": ["Plane-wave PAW DFT in VASP 6.6.1, as the difference of total energies with and without a core hole, corrected on a surface for the hole's periodic images. Each functional takes the same structure, which r²SCAN+rVV10 in our DFT code relaxed, mostly from a learned potential's proposal. Each element's binding energies are tied to one measured line, so the functionals' agreement on their size shows little, and it's their changes between members that test them. The runs have a frozen core, and on our test molecules r²SCAN's 2p shifts of Al, Si, P and S were on average 6 to 7% larger than all-electron PySCF's, by up to 0.6 eV, and some metals' were off by as large a share or more. A small shift whose initial- and final-state parts nearly cancel can be off by a larger one. A member with unlike atoms of an element gives the sort that its note names. Unless the quantity names an element, that atom can be of another element from one member to the next, as the one that binds comes first. Outside metals each face has its own zero, its vacuum level, so a change of binding energy between faces includes that of their potentials, and spectra wouldn't show it as it stands. Members can differ in their site and coverage, and their own records have the known errors."], "members": [{"member": "MoO2Cl2", "note": "3d5/2 of Mo in ClMoO2, bonded to 2 O and Cl, and to 2 W of the surface; its sort is unchecked against measurements", "r²SCAN": 228.55, "RPBE": 228.45, "PBEsol": 228.43}, {"member": "MoOCl4", "note": "3d5/2 of Mo in Cl2Mo, bonded to 2 Cl, and to 4 W of the surface; its sort is unchecked against measurements", "r²SCAN": 227.5, "RPBE": 227.44, "PBEsol": 227.45}, {"member": "MoCl5", "note": "3d5/2 of Mo in Cl2Mo, bonded to 2 Cl, and to 4 W of the surface; its sort is unchecked against measurements", "r²SCAN": 227.59, "RPBE": 227.54, "PBEsol": 227.55}, {"member": "MoF6", "note": "3d5/2 of Mo in F4Mo, bonded to 4 F, and to W of the surface; its sort is unchecked against measurements", "r²SCAN": 228.73, "RPBE": 228.77, "PBEsol": 228.82}, {"member": "Mo(CO)6", "note": "", "r²SCAN": 227.7, "RPBE": 227.72, "PBEsol": 227.68}, {"member": "Mo(NMe2)4", "note": "3d5/2 of Mo in C8H22MoN4, bonded to H and 4 N, and to 2 W of the surface; its sort is unchecked against measurements", "r²SCAN": 228.08, "RPBE": 228.05, "PBEsol": 228.04}, {"member": "Mo(NtBu)2(NMe2)2", "note": "3d5/2 of Mo in C12H30MoN4, bonded to 4 N, and to W of the surface; its sort is unchecked against measurements", "r²SCAN": 228.44, "RPBE": 228.36, "PBEsol": 228.34}], "agreement": {"margin": 0.1, "all methods": {"on_each_member's_sign": {"agree": 7, "disagree": 0}, "on_each_pair's_order": {"agree": 19, "disagree": 0, "too_close_to_tell": 2}}, "RPBE against r²SCAN": {"on_each_member's_sign": {"agree": 7, "disagree": 0}, "on_each_pair's_order": {"agree": 19, "disagree": 0, "too_close_to_tell": 2}, "mean_difference": -0.0371, "mean_absolute_difference_as_percent_of_the_mean_size": 0.0, "mean_absolute_difference_in_changes_between_members_as_percent_of_their_mean_size": 10.2}, "PBEsol against r²SCAN": {"on_each_member's_sign": {"agree": 7, "disagree": 0}, "on_each_pair's_order": {"agree": 19, "disagree": 0, "too_close_to_tell": 2}, "mean_difference": -0.04, "mean_absolute_difference_as_percent_of_the_mean_size": 0.0, "mean_absolute_difference_in_changes_between_members_as_percent_of_their_mean_size": 12.6}}}, {"quantity": "shift of the named atom's line from the free molecule's, in eV", "methods_and_checks": ["Plane-wave PAW DFT in VASP 6.6.1, as the difference of total energies with and without a core hole, corrected on a surface for the hole's periodic images. Each functional takes the same structure, which r²SCAN+rVV10 in our DFT code relaxed, mostly from a learned potential's proposal. Each element's binding energies are tied to one measured line, so the functionals' agreement on their size shows little, and it's their changes between members that test them. The runs have a frozen core, and on our test molecules r²SCAN's 2p shifts of Al, Si, P and S were on average 6 to 7% larger than all-electron PySCF's, by up to 0.6 eV, and some metals' were off by as large a share or more. A small shift whose initial- and final-state parts nearly cancel can be off by a larger one. A member with unlike atoms of an element gives the sort that its note names. Unless the quantity names an element, that atom can be of another element from one member to the next, as the one that binds comes first. Outside metals each face has its own zero, its vacuum level, so a change of binding energy between faces includes that of their potentials, and spectra wouldn't show it as it stands. Members can differ in their site and coverage, and their own records have the known errors."], "members": [{"member": "MoO2Cl2", "note": "3d5/2 of Mo in ClMoO2, bonded to 2 O and Cl, and to 2 W of the surface; counted from free MoO2Cl2's Mo bonded to 2 O and 2 Cl; its sort is unchecked against measurements", "r²SCAN": -6.14, "RPBE": -6.02, "PBEsol": -5.79}, {"member": "MoOCl4", "note": "3d5/2 of Mo in Cl2Mo, bonded to 2 Cl, and to 4 W of the surface; counted from free MoOCl4's Mo bonded to O and 4 Cl; its sort is unchecked against measurements", "r²SCAN": -7.66, "RPBE": -7.43, "PBEsol": -7.17}, {"member": "MoF6", "note": "3d5/2 of Mo in F4Mo, bonded to 4 F, and to W of the surface; counted from free MoF6's Mo bonded to 6 F; its sort is unchecked against measurements", "r²SCAN": -10.03, "RPBE": -9.47, "PBEsol": -9.18}, {"member": "Mo(CO)6", "note": "", "r²SCAN": -2.23, "RPBE": -2.31, "PBEsol": -2.19}, {"member": "Mo(NMe2)4", "note": "3d5/2 of Mo in C8H22MoN4, bonded to H and 4 N, and to 2 W of the surface; counted from free Mo(NMe2)4's Mo bonded to 4 N; its sort is unchecked against measurements", "r²SCAN": -0.5, "RPBE": -0.59, "PBEsol": -0.32}, {"member": "Mo(NtBu)2(NMe2)2", "note": "3d5/2 of Mo in C12H30MoN4, bonded to 4 N, and to W of the surface; counted from free Mo(NtBu)2(NMe2)2's Mo bonded to 4 N; its sort is unchecked against measurements", "r²SCAN": -1.82, "RPBE": -1.83, "PBEsol": -1.58}], "agreement": {"margin": 0.1, "all methods": {"on_each_member's_sign": {"agree": 6, "disagree": 0}, "on_each_pair's_order": {"agree": 15, "disagree": 0}}, "RPBE against r²SCAN": {"on_each_member's_sign": {"agree": 6, "disagree": 0}, "on_each_pair's_order": {"agree": 15, "disagree": 0}, "mean_difference": 0.122, "mean_absolute_difference_as_percent_of_the_mean_size": 3.8, "mean_absolute_difference_in_changes_between_members_as_percent_of_their_mean_size": 6.2}, "PBEsol against r²SCAN": {"on_each_member's_sign": {"agree": 6, "disagree": 0}, "on_each_pair's_order": {"agree": 15, "disagree": 0}, "mean_difference": 0.358, "mean_absolute_difference_as_percent_of_the_mean_size": 7.6, "mean_absolute_difference_in_changes_between_members_as_percent_of_their_mean_size": 7.4}}}, {"quantity": "Cl 2p3/2 binding energy from the Fermi level, in eV", "methods_and_checks": ["Plane-wave PAW DFT in VASP 6.6.1, as the difference of total energies with and without a core hole, corrected on a surface for the hole's periodic images. Each functional takes the same structure, which r²SCAN+rVV10 in our DFT code relaxed, mostly from a learned potential's proposal. Each element's binding energies are tied to one measured line, so the functionals' agreement on their size shows little, and it's their changes between members that test them. The runs have a frozen core, and on our test molecules r²SCAN's 2p shifts of Al, Si, P and S were on average 6 to 7% larger than all-electron PySCF's, by up to 0.6 eV, and some metals' were off by as large a share or more. A small shift whose initial- and final-state parts nearly cancel can be off by a larger one. A member with unlike atoms of an element gives the sort that its note names. Unless the quantity names an element, that atom can be of another element from one member to the next, as the one that binds comes first. Outside metals each face has its own zero, its vacuum level, so a change of binding energy between faces includes that of their potentials, and spectra wouldn't show it as it stands. Members can differ in their site and coverage, and their own records have the known errors."], "members": [{"member": "MoO2Cl2", "note": "2p3/2 of Cl, bonded to 3 W of the surface; its sort is unchecked against measurements", "r²SCAN": 199.55, "RPBE": 199.57, "PBEsol": 199.61}, {"member": "MoOCl4", "note": "2p3/2 of Cl, bonded to 3 W of the surface; its sort is unchecked against measurements", "r²SCAN": 199.44, "RPBE": 199.5, "PBEsol": 199.53}, {"member": "MoCl5", "note": "2p3/2 of Cl, bonded to 3 W of the surface; its sort is unchecked against measurements", "r²SCAN": 199.45, "RPBE": 199.5, "PBEsol": 199.53}], "agreement": {"margin": 0.1, "all methods": {"on_each_member's_sign": {"agree": 3, "disagree": 0}, "on_each_pair's_order": {"agree": 0, "disagree": 0, "too_close_to_tell": 3}}, "RPBE against r²SCAN": {"on_each_member's_sign": {"agree": 3, "disagree": 0}, "on_each_pair's_order": {"agree": 0, "disagree": 0, "too_close_to_tell": 3}, "mean_difference": 0.0433, "mean_absolute_difference_as_percent_of_the_mean_size": 0.0, "mean_absolute_difference_in_changes_between_members_as_percent_of_their_mean_size": null}, "PBEsol against r²SCAN": {"on_each_member's_sign": {"agree": 3, "disagree": 0}, "on_each_pair's_order": {"agree": 0, "disagree": 0, "too_close_to_tell": 3}, "mean_difference": 0.0767, "mean_absolute_difference_as_percent_of_the_mean_size": 0.0, "mean_absolute_difference_in_changes_between_members_as_percent_of_their_mean_size": null}}}, {"quantity": "O 1s binding energy from the Fermi level, in eV", "methods_and_checks": ["Plane-wave PAW DFT in VASP 6.6.1, as the difference of total energies with and without a core hole, corrected on a surface for the hole's periodic images. Each functional takes the same structure, which r²SCAN+rVV10 in our DFT code relaxed, mostly from a learned potential's proposal. Each element's binding energies are tied to one measured line, so the functionals' agreement on their size shows little, and it's their changes between members that test them. The runs have a frozen core, and on our test molecules r²SCAN's 2p shifts of Al, Si, P and S were on average 6 to 7% larger than all-electron PySCF's, by up to 0.6 eV, and some metals' were off by as large a share or more. A small shift whose initial- and final-state parts nearly cancel can be off by a larger one. A member with unlike atoms of an element gives the sort that its note names. Unless the quantity names an element, that atom can be of another element from one member to the next, as the one that binds comes first. Outside metals each face has its own zero, its vacuum level, so a change of binding energy between faces includes that of their potentials, and spectra wouldn't show it as it stands. Members can differ in their site and coverage, and their own records have the known errors."], "members": [{"member": "MoO2Cl2", "note": "1s of O in ClMoO2, bonded to Mo, and to W of the surface; its sort is unchecked against measurements", "r²SCAN": 529.97, "RPBE": 530.04, "PBEsol": 530.23}, {"member": "MoOCl4", "note": "1s of O, bonded to 3 W of the surface; its sort is unchecked against measurements", "r²SCAN": 530.55, "RPBE": 530.61, "PBEsol": 530.8}, {"member": "Mo(CO)6", "note": "", "r²SCAN": 530.59, "RPBE": 530.66, "PBEsol": 530.81}], "agreement": {"margin": 0.1, "all methods": {"on_each_member's_sign": {"agree": 3, "disagree": 0}, "on_each_pair's_order": {"agree": 2, "disagree": 0, "too_close_to_tell": 1}}, "RPBE against r²SCAN": {"on_each_member's_sign": {"agree": 3, "disagree": 0}, "on_each_pair's_order": {"agree": 2, "disagree": 0, "too_close_to_tell": 1}, "mean_difference": 0.0667, "mean_absolute_difference_as_percent_of_the_mean_size": 0.0, "mean_absolute_difference_in_changes_between_members_as_percent_of_their_mean_size": 1.6}, "PBEsol against r²SCAN": {"on_each_member's_sign": {"agree": 3, "disagree": 0}, "on_each_pair's_order": {"agree": 2, "disagree": 0, "too_close_to_tell": 1}, "mean_difference": 0.243, "mean_absolute_difference_as_percent_of_the_mean_size": 0.0, "mean_absolute_difference_in_changes_between_members_as_percent_of_their_mean_size": 6.5}}}, {"quantity": "shift from the substrate's own line, of a surface atom that the species has changed, in eV", "methods_and_checks": ["Plane-wave PAW DFT in VASP 6.6.1, as the difference of total energies with and without a core hole, corrected on a surface for the hole's periodic images. Each functional takes the same structure, which r²SCAN+rVV10 in our DFT code relaxed, mostly from a learned potential's proposal. Each element's binding energies are tied to one measured line, so the functionals' agreement on their size shows little, and it's their changes between members that test them. The runs have a frozen core, and on our test molecules r²SCAN's 2p shifts of Al, Si, P and S were on average 6 to 7% larger than all-electron PySCF's, by up to 0.6 eV, and some metals' were off by as large a share or more. A small shift whose initial- and final-state parts nearly cancel can be off by a larger one. A member with unlike atoms of an element gives the sort that its note names. Unless the quantity names an element, that atom can be of another element from one member to the next, as the one that binds comes first. Outside metals each face has its own zero, its vacuum level, so a change of binding energy between faces includes that of their potentials, and spectra wouldn't show it as it stands. Members can differ in their site and coverage, and their own records have the known errors."], "members": [{"member": "MoO2Cl2", "note": "4f7/2 of surface W bonded to 10 W, and to O of the species; its sort is unchecked against measurements", "r²SCAN": 0.1, "RPBE": 0.08, "PBEsol": 0.08}, {"member": "MoOCl4", "note": "4f7/2 of surface W bonded to 10 W, and to O of the species; its sort is unchecked against measurements", "r²SCAN": 0.04, "RPBE": 0.02, "PBEsol": 0.02}, {"member": "MoCl5", "note": "4f7/2 of surface W bonded to 10 W, and to Cl of the species; its sort is unchecked against measurements", "r²SCAN": -0.22, "RPBE": -0.21, "PBEsol": -0.19}, {"member": "MoF6", "note": "4f7/2 of surface W bonded to 10 W, and to F of the species; its sort is unchecked against measurements", "r²SCAN": 0.02, "RPBE": 0.03, "PBEsol": 0.03}, {"member": "Mo(CO)6", "note": "4f7/2 of surface W bonded to 10 W, and to C and Mo of the species; its sort is unchecked against measurements", "r²SCAN": -0.26, "RPBE": -0.24, "PBEsol": -0.24}, {"member": "Mo(NMe2)4", "note": "4f7/2 of surface W bonded to H and 10 W, and to N and C of the species; its sort is unchecked against measurements", "r²SCAN": 0.3, "RPBE": 0.27, "PBEsol": 0.26}, {"member": "Mo(NtBu)2(NMe2)2", "note": "4f7/2 of surface W bonded to 10 W, and to N of the species; its sort is unchecked against measurements", "r²SCAN": -0.04, "RPBE": -0.04, "PBEsol": -0.04}], "agreement": {"margin": 0.1, "all methods": {"on_each_member's_sign": {"agree": 3, "disagree": 0, "too_close_to_tell": 4}, "on_each_pair's_order": {"agree": 15, "disagree": 0, "too_close_to_tell": 6}}, "RPBE against r²SCAN": {"on_each_member's_sign": {"agree": 3, "disagree": 0, "too_close_to_tell": 4}, "on_each_pair's_order": {"agree": 15, "disagree": 0, "too_close_to_tell": 6}, "mean_difference": -0.00429, "mean_absolute_difference_as_percent_of_the_mean_size": 11.2, "mean_absolute_difference_in_changes_between_members_as_percent_of_their_mean_size": 10.0}, "PBEsol against r²SCAN": {"on_each_member's_sign": {"agree": 3, "disagree": 0, "too_close_to_tell": 4}, "on_each_pair's_order": {"agree": 15, "disagree": 0, "too_close_to_tell": 6}, "mean_difference": -0.00286, "mean_absolute_difference_as_percent_of_the_mean_size": 14.3, "mean_absolute_difference_in_changes_between_members_as_percent_of_their_mean_size": 13.3}}}, {"quantity": "C 1s binding energy from the Fermi level, in eV", "methods_and_checks": ["Plane-wave PAW DFT in VASP 6.6.1, as the difference of total energies with and without a core hole, corrected on a surface for the hole's periodic images. Each functional takes the same structure, which r²SCAN+rVV10 in our DFT code relaxed, mostly from a learned potential's proposal. Each element's binding energies are tied to one measured line, so the functionals' agreement on their size shows little, and it's their changes between members that test them. The runs have a frozen core, and on our test molecules r²SCAN's 2p shifts of Al, Si, P and S were on average 6 to 7% larger than all-electron PySCF's, by up to 0.6 eV, and some metals' were off by as large a share or more. A small shift whose initial- and final-state parts nearly cancel can be off by a larger one. A member with unlike atoms of an element gives the sort that its note names. Unless the quantity names an element, that atom can be of another element from one member to the next, as the one that binds comes first. Outside metals each face has its own zero, its vacuum level, so a change of binding energy between faces includes that of their potentials, and spectra wouldn't show it as it stands. Members can differ in their site and coverage, and their own records have the known errors."], "members": [{"member": "Mo(CO)6", "note": "", "r²SCAN": 284.37, "RPBE": 284.44, "PBEsol": 284.66}, {"member": "Mo(NMe2)4", "note": "1s of C in C8H22MoN4, bonded to 2 H and N, and to 3 W of the surface; its sort is unchecked against measurements", "r²SCAN": 285.08, "RPBE": 285.12, "PBEsol": 285.22}, {"member": "Mo(NtBu)2(NMe2)2", "note": "1s of C in C12H30MoN4, bonded to 3 H and N; its sort is unchecked against measurements", "r²SCAN": 285.16, "RPBE": 285.15, "PBEsol": 285.13}], "agreement": {"margin": 0.1, "all methods": {"on_each_member's_sign": {"agree": 3, "disagree": 0}, "on_each_pair's_order": {"agree": 2, "disagree": 0, "too_close_to_tell": 1}}, "RPBE against r²SCAN": {"on_each_member's_sign": {"agree": 3, "disagree": 0}, "on_each_pair's_order": {"agree": 2, "disagree": 0, "too_close_to_tell": 1}, "mean_difference": 0.0333, "mean_absolute_difference_as_percent_of_the_mean_size": 0.0, "mean_absolute_difference_in_changes_between_members_as_percent_of_their_mean_size": 10.1}, "PBEsol against r²SCAN": {"on_each_member's_sign": {"agree": 3, "disagree": 0}, "on_each_pair's_order": {"agree": 2, "disagree": 0, "too_close_to_tell": 1}, "mean_difference": 0.133, "mean_absolute_difference_as_percent_of_the_mean_size": 0.1, "mean_absolute_difference_in_changes_between_members_as_percent_of_their_mean_size": 40.5}}}, {"quantity": "N 1s binding energy from the Fermi level, in eV", "methods_and_checks": ["Plane-wave PAW DFT in VASP 6.6.1, as the difference of total energies with and without a core hole, corrected on a surface for the hole's periodic images. Each functional takes the same structure, which r²SCAN+rVV10 in our DFT code relaxed, mostly from a learned potential's proposal. Each element's binding energies are tied to one measured line, so the functionals' agreement on their size shows little, and it's their changes between members that test them. The runs have a frozen core, and on our test molecules r²SCAN's 2p shifts of Al, Si, P and S were on average 6 to 7% larger than all-electron PySCF's, by up to 0.6 eV, and some metals' were off by as large a share or more. A small shift whose initial- and final-state parts nearly cancel can be off by a larger one. A member with unlike atoms of an element gives the sort that its note names. Unless the quantity names an element, that atom can be of another element from one member to the next, as the one that binds comes first. Outside metals each face has its own zero, its vacuum level, so a change of binding energy between faces includes that of their potentials, and spectra wouldn't show it as it stands. Members can differ in their site and coverage, and their own records have the known errors."], "members": [{"member": "Mo(NMe2)4", "note": "1s of N in C8H22MoN4, bonded to 2 C and Mo, and to W of the surface; the mean of 2 at 397.93 and 1 at 398.63 in r²SCAN; its sort is unchecked against measurements", "r²SCAN": 398.17, "RPBE": 398.24, "PBEsol": 398.45}, {"member": "Mo(NtBu)2(NMe2)2", "note": "1s of N in C12H30MoN4, bonded to C and Mo, and to W of the surface; its sort is unchecked against measurements", "r²SCAN": 396.86, "RPBE": 396.96, "PBEsol": 397.17}], "agreement": {"margin": 0.1, "all methods": {"on_each_member's_sign": {"agree": 2, "disagree": 0}, "on_each_pair's_order": {"agree": 1, "disagree": 0}}, "RPBE against r²SCAN": {"on_each_member's_sign": {"agree": 2, "disagree": 0}, "on_each_pair's_order": {"agree": 1, "disagree": 0}, "mean_difference": 0.085, "mean_absolute_difference_as_percent_of_the_mean_size": 0.0, "mean_absolute_difference_in_changes_between_members_as_percent_of_their_mean_size": 2.3}, "PBEsol against r²SCAN": {"on_each_member's_sign": {"agree": 2, "disagree": 0}, "on_each_pair's_order": {"agree": 1, "disagree": 0}, "mean_difference": 0.295, "mean_absolute_difference_as_percent_of_the_mean_size": 0.1, "mean_absolute_difference_in_changes_between_members_as_percent_of_their_mean_size": 2.3}}}]}